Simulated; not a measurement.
{"material": "ScSi on N-terminated diamond(001)", "family": "contacts to diamond", "design": {"semiconductor": "diamond", "face": "(001)", "contact": "ScSi", "termination": "N"}, "name": "ScSi on N-terminated diamond(001)", "semiconductor": "diamond", "semiconductor_face": "(001)", "contact": "ScSi", "contact_structure": "CrB type", "contact_space_group": "Cmcm", "spin": "none, so any magnetic order is left out", "terminating_element": "N", "segregated_element": null, "method": "Periodic cells of alternating semiconductor and contact, each with two interfaces and its own orientation of the contact, which takes the strain. The learned potential PET-MAD chose each cell's endings and arrangement. Our DFT code then relaxed all but the semiconductor's middle in r²SCAN (PAW, 480 eV). A barrier joins r²SCAN's Fermi level to the bulk's HSE06 band edges through the electrostatic potential in that middle, with spin–orbit coupling in the valence edge. It and the interface energy are means of the cell's two interfaces. The interface energy is against the bulk semiconductor and the strained contact, whose strain energy is the learned potential's, at the chemical potentials given, which are in the middle of any range that is left free, and against the pure element for any added atoms. That with no reservoir has each cell at the potentials that favour it least, of those that the two crystals allow. A relaxation has settled once its forces are under 0.12 eV/Å and the next step promises under 0.03 eV, or once they are under 0.35 eV/Å and two steps have gained under 0.03 eV.", "check_against_measurements": {"summary": "This method failed its comparison with measurements on such contacts. Against published hole barriers of 38 contacts on bare or terminated diamond, it was 0.62 eV off (root mean square), and 0.31 eV too high on average. The difference between two contacts or terminations was 0.66 eV off, which ties with the 0.67 eV of predicting none. Compounds and interface energies are unchecked. That comparison came before terminated faces were made to keep their order, and a rerun of most of those cases was no better. The calculated gap is 5.30 eV, against a measured 5.47 (as quoted by Baumann and Nemanich, Journal of Applied Physics 83, 2072, 1998). So these values are this method's, and aren't known to be a real contact's.", "properties": {}}, "notes": ["with one cell, the barrier is that of the arrangement found, and another search could give a different one", "every interface is clean and at 0 K; the search lets the outer 3 to 4 Å of each crystal mix, which for a reactive metal can take up most or all of the contact, as that may be only 11 Å thick", "the search is short and can miss the lowest arrangement, and the barriers have no image lowering or band bending", "the k-mesh is shifted to leave out the zone's centre, so states at a band's very edge aren't sampled; a negative barrier means that the Fermi level lies in the band, and its size is rough", "VASP supplied the band edges' small steps from the k-mesh to the true extrema, and the spin–orbit shift", "each face has one terminating atom for each of its outer atoms, and the search favoured arrangements that keep that layer on it under the contact"], "electron_barrier_eV": 3.19, "hole_barrier_eV": 2.1, "hse06_band_gap_eV": 5.3, "interface_energy_J_per_m2": 0.88, "interface_energy_with_no_reservoir_J_per_m2": 1.63, "values_are": "means over the cells", "cells_without_a_result": 0, "barrier_standard_error_eV": 0.17, "barrier_standard_error_is": "from the 0.17 eV by which such a contact's cells usually scatter", "chemical_potentials_against_the_elements_eV": {"C": 0.0, "Sc": -0.89, "Si": -0.89}, "cells": [{"contact_face": "(110)", "contact_strains_percent": [3.1, -5.6], "area_angstrom2": 38.0, "formula": "C108N12Sc16Si12", "electron_barrier_eV": 3.19, "hole_barrier_eV": 2.1, "interface_energy_J_per_m2": 0.88, "k_mesh": [6, 4, 1], "largest_force_eV_per_angstrom": 0.201, "relaxation_settled": true, "thickest_mixed_layer_angstrom": 0.0, "contact_atoms": 28, "contact_atoms_over_3.6_angstrom_from_the_semiconductors": 20, "structure_from_the_learned_potential": {"lattice_angstrom": [[5.035, 0.0, 0.0], [0.0, 7.553, 0.0], [-2.583, 3.156, 31.098]], "species": ["Si", "Si", "Si", "Si", "Sc", "Sc", "Sc", "Sc", "N", "N", "N", "N", "N", "N", "C", "C", "C", "C", "C", "C", "C", "C", "C", "C", "C", "C", "C", "C", "C", "C", "C", "C", "C", "C", "C", "C", "C", "C", "C", "C", "C", "C", "C", "C", "C", "C", "C", "C", "C", "C", "C", "C", "C", "C", "C", "C", "C", "C", "C", "C", "C", "C", "C", "C", "C", "C", "C", "C", "C", "C", "C", "C", "C", "C", "C", "C", "C", "C", "C", "C", "C", "C", "C", "C", "C", "C", "C", "C", "C", "C", "C", "C", "C", "C", "C", "C", "C", "C", "C", "C", "C", "C", "C", "C", "C", "C", "C", "C", "C", "C", "C", "C", "C", "C", "C", "C", "C", "C", "C", "C", "C", "C", "N", "N", "N", "N", "N", "N", "Sc", "Sc", "Sc", "Sc", "Si", "Si", "Si", "Si", "Sc", "Sc", "Sc", "Sc", "Si", "Si", "Si", "Si", "Sc", "Sc", "Sc", "Sc"], "cartesian_positions_angstrom": [[3.976, 5.7, -12.485], [3.972, 1.822, -12.486], [2.482, 3.764, -12.267], [2.487, 7.538, -11.956], [0.032, 3.76, -10.86], [5.02, -0.01, -10.286], [2.534, 5.353, -10.128], [2.532, 2.174, -10.128], [3.818, 3.765, -8.923], [1.239, 3.765, -8.924], [1.247, 6.314, -8.842], [1.246, 1.219, -8.841], [3.806, 6.319, -8.834], [3.806, 1.216, -8.834], [1.249, 5.025, -8.027], [3.802, 5.028, -8.023], [1.25, 2.508, -8.023], [3.799, 2.504, -8.022], [1.271, -0.012, -7.995], [3.78, 7.545, -7.989], [5.04, 2.518, -7.118], [5.045, 5.017, -7.114], [2.525, 5.026, -7.125], [2.527, 2.52, -7.123], [2.526, 7.543, -7.1], [5.044, 0.001, -7.091], [0.0, 3.765, -6.229], [2.516, 3.773, -6.236], [5.042, 6.289, -6.226], [5.04, 1.257, -6.218], [2.521, 1.256, -6.231], [2.524, 6.281, -6.223], [3.775, 3.771, -5.34], [1.258, 3.779, -5.34], [1.264, 6.281, -5.34], [3.784, 6.292, -5.338], [1.266, 1.261, -5.336], [3.777, 1.261, -5.34], [3.776, 7.554, -4.451], [1.26, 7.546, -4.454], [3.776, 2.512, -4.449], [1.259, 2.518, -4.452], [1.259, 5.033, -4.446], [3.776, 5.035, -4.453], [2.518, 0.0, -3.561], [2.518, 2.518, -3.561], [2.518, 5.036, -3.561], [0.0, 0.0, -3.561], [0.0, 2.518, -3.561], [0.0, 5.036, -3.561], [2.518, 1.259, -2.67], [2.518, 3.777, -2.67], [2.518, 6.294, -2.67], [0.0, 1.259, -2.67], [0.0, 3.777, -2.67], [5.036, 6.294, -2.67], [3.777, 6.294, -1.78], [3.777, 1.259, -1.78], [3.777, 3.777, -1.78], [1.259, 6.294, -1.78], [1.259, 1.259, -1.78], [1.259, 3.777, -1.78], [3.777, 7.553, -0.89], [3.777, 2.518, -0.89], [3.777, 5.036, -0.89], [1.259, 7.553, -0.89], [1.259, 2.518, -0.89], [1.259, 5.036, -0.89], [0.0, 5.036, 0.0], [0.0, 0.0, 0.0], [0.0, 2.518, 0.0], [2.518, 5.036, 0.0], [2.518, 0.0, 0.0], [2.518, 2.518, 0.0], [0.0, 6.294, 0.89], [0.0, 1.259, 0.89], [0.0, 3.777, 0.89], [2.518, 6.294, 0.89], [2.518, 1.259, 0.89], [2.518, 3.777, 0.89], [1.259, 3.777, 1.78], [1.259, 6.294, 1.78], [1.259, 1.259, 1.78], [3.777, 3.777, 1.78], [3.777, 6.294, 1.78], [3.777, 1.259, 1.78], [1.259, 5.036, 2.67], [1.259, 7.553, 2.67], [1.259, 2.518, 2.67], [3.777, 5.036, 2.67], [3.777, 7.553, 2.67], [3.777, 2.518, 2.67], [2.518, 2.518, 3.561], [2.518, 5.036, 3.561], [2.518, 0.0, 3.561], [5.036, 2.518, 3.561], [5.036, 5.036, 3.561], [5.036, 0.0, 3.561], [0.004, 3.772, 4.447], [2.517, 6.298, 4.448], [2.517, 3.77, 4.452], [2.517, 1.259, 4.454], [0.002, 6.304, 4.454], [5.04, 1.257, 4.453], [3.774, 6.301, 5.336], [3.782, 3.77, 5.341], [1.262, 6.298, 5.338], [1.26, 1.268, 5.348], [1.256, 3.776, 5.34], [3.779, 1.257, 5.343], [3.782, 5.04, 6.21], [1.261, 5.036, 6.202], [1.258, 2.515, 6.236], [3.784, 2.511, 6.236], [1.257, 0.016, 6.234], [3.78, 0.004, 6.234], [2.525, 5.035, 7.096], [5.036, 5.032, 7.108], [2.505, 2.516, 7.132], [0.019, 2.519, 7.138], [2.504, 7.551, 7.134], [0.014, 7.549, 7.136], [2.5, 3.808, 7.943], [2.5, 6.261, 7.944], [0.036, 3.805, 7.956], [0.034, 6.263, 7.954], [0.042, 1.256, 8.033], [2.496, 1.257, 8.042], [3.777, 2.846, 9.242], [3.778, 7.222, 9.24], [1.294, 5.035, 9.402], [1.24, 1.256, 9.976], [3.822, 5.032, 11.066], [3.82, 1.253, 11.378], [2.331, 6.866, 11.594], [2.331, 3.198, 11.596], [4.983, 6.859, 12.801], [4.981, 3.2, 12.795], [2.462, 1.25, 13.746], [2.498, 5.034, 13.719], [0.048, 1.255, 14.845], [0.069, 5.028, 14.858], [3.672, 6.918, 15.364], [3.652, 3.145, 15.351], [1.259, 6.921, 16.461], [1.224, 3.137, 16.492], [3.776, 1.312, 17.408], [3.777, 4.97, 17.416]]}, "structure_relaxed_in_r2scan": {"lattice_angstrom": [[5.035, 0.0, 0.0], [0.0, 7.553, 0.0], [-2.525, 3.151, 31.168]], "species": ["Si", "Si", "Si", "Si", "Sc", "Sc", "Sc", "Sc", "N", "N", "N", "N", "N", "N", "C", "C", "C", "C", "C", "C", "C", "C", "C", "C", "C", "C", "C", "C", "C", "C", "C", "C", "C", "C", "C", "C", "C", "C", "C", "C", "C", "C", "C", "C", "C", "C", "C", "C", "C", "C", "C", "C", "C", "C", "C", "C", "C", "C", "C", "C", "C", "C", "C", "C", "C", "C", "C", "C", "C", "C", "C", "C", "C", "C", "C", "C", "C", "C", "C", "C", "C", "C", "C", "C", "C", "C", "C", "C", "C", "C", "C", "C", "C", "C", "C", "C", "C", "C", "C", "C", "C", "C", "C", "C", "C", "C", "C", "C", "C", "C", "C", "C", "C", "C", "C", "C", "C", "C", "C", "C", "C", "C", "N", "N", "N", "N", "N", "N", "Sc", "Sc", "Sc", "Sc", "Si", "Si", "Si", "Si", "Sc", "Sc", "Sc", "Sc", "Si", "Si", "Si", "Si", "Sc", "Sc", "Sc", "Sc"], "cartesian_positions_angstrom": [[3.963, 5.694, -12.523], [3.966, 1.848, -12.529], [2.449, 3.771, -12.236], [2.468, 7.547, -11.953], [0.017, 3.769, -10.85], [5.019, -0.006, -10.319], [2.53, 5.376, -10.123], [2.53, 2.163, -10.125], [3.792, 3.772, -8.921], [1.25, 3.772, -8.921], [1.24, 6.317, -8.844], [1.239, 1.227, -8.843], [3.806, 6.32, -8.834], [3.806, 1.221, -8.834], [1.239, 5.03, -8.025], [3.801, 5.03, -8.021], [1.24, 2.514, -8.026], [3.803, 2.513, -8.023], [1.267, -0.005, -7.997], [3.769, 7.547, -7.989], [5.04, 2.523, -7.12], [5.039, 5.022, -7.122], [2.519, 5.027, -7.132], [2.521, 2.512, -7.132], [2.518, 7.55, -7.106], [5.037, -0.008, -7.101], [-0.001, 3.773, -6.232], [2.518, 3.77, -6.239], [5.039, 6.284, -6.226], [5.038, 1.255, -6.228], [2.518, 1.256, -6.228], [2.517, 6.287, -6.234], [3.777, 3.774, -5.338], [1.258, 3.774, -5.339], [1.263, 6.287, -5.336], [3.776, 6.288, -5.339], [1.261, 1.261, -5.335], [3.778, 1.259, -5.335], [3.776, 7.548, -4.45], [1.258, 7.55, -4.45], [3.776, 2.515, -4.449], [1.26, 2.515, -4.448], [1.26, 5.032, -4.449], [3.775, 5.033, -4.45], [2.518, 0.0, -3.561], [2.518, 2.518, -3.561], [2.518, 5.036, -3.561], [0.0, 0.0, -3.561], [0.0, 2.518, -3.561], [0.0, 5.036, -3.561], [2.518, 1.259, -2.67], [2.518, 3.777, -2.67], [2.518, 6.294, -2.67], [0.0, 1.259, -2.67], [0.0, 3.777, -2.67], [5.036, 6.294, -2.67], [3.777, 6.294, -1.78], [3.777, 1.259, -1.78], [3.777, 3.777, -1.78], [1.259, 6.294, -1.78], [1.259, 1.259, -1.78], [1.259, 3.777, -1.78], [3.777, 7.553, -0.89], [3.777, 2.518, -0.89], [3.777, 5.036, -0.89], [1.259, 7.553, -0.89], [1.259, 2.518, -0.89], [1.259, 5.036, -0.89], [0.0, 5.036, 0.0], [0.0, 0.0, 0.0], [0.0, 2.518, 0.0], [2.518, 5.036, 0.0], [2.518, 0.0, 0.0], [2.518, 2.518, 0.0], [0.0, 6.294, 0.89], [0.0, 1.259, 0.89], [0.0, 3.777, 0.89], [2.518, 6.294, 0.89], [2.518, 1.259, 0.89], [2.518, 3.777, 0.89], [1.259, 3.777, 1.78], [1.259, 6.294, 1.78], [1.259, 1.259, 1.78], [3.777, 3.777, 1.78], [3.777, 6.294, 1.78], [3.777, 1.259, 1.78], [1.259, 5.036, 2.67], [1.259, 7.553, 2.67], [1.259, 2.518, 2.67], [3.777, 5.036, 2.67], [3.777, 7.553, 2.67], [3.777, 2.518, 2.67], [2.518, 2.518, 3.561], [2.518, 5.036, 3.561], [2.518, 0.0, 3.561], [5.036, 2.518, 3.561], [5.036, 5.036, 3.561], [5.036, 0.0, 3.561], [-0.001, 3.773, 4.449], [2.518, 6.299, 4.448], [2.519, 3.773, 4.449], [2.517, 1.258, 4.452], [0.001, 6.297, 4.446], [5.037, 1.26, 4.453], [3.779, 6.297, 5.34], [3.778, 3.776, 5.344], [1.258, 6.299, 5.339], [1.259, 1.26, 5.346], [1.259, 3.771, 5.337], [3.777, 1.258, 5.35], [3.779, 5.038, 6.215], [1.26, 5.034, 6.209], [1.26, 2.51, 6.235], [3.776, 2.515, 6.241], [1.259, 0.01, 6.234], [3.776, 0.001, 6.243], [2.529, 5.034, 7.099], [5.03, 5.034, 7.105], [2.497, 2.519, 7.136], [0.021, 2.516, 7.137], [2.495, 7.55, 7.135], [0.022, 7.55, 7.137], [2.488, 3.809, 7.948], [2.49, 6.259, 7.948], [0.02, 3.804, 7.956], [0.017, 6.263, 7.957], [0.009, 1.256, 8.033], [2.502, 1.257, 8.032], [3.765, 2.865, 9.237], [3.765, 7.204, 9.237], [1.276, 5.034, 9.433], [1.242, 1.259, 9.962], [3.826, 5.035, 11.066], [3.846, 1.258, 11.349], [2.331, 6.888, 11.636], [2.329, 3.18, 11.641], [4.98, 6.89, 12.81], [4.976, 3.177, 12.814], [2.512, 1.253, 13.775], [2.531, 5.038, 13.758], [0.088, 1.258, 14.867], [0.105, 5.033, 14.865], [3.681, 6.922, 15.414], [3.665, 3.146, 15.416], [1.257, 6.926, 16.506], [1.238, 3.142, 16.523], [3.825, 1.289, 17.471], [3.83, 5.002, 17.467]]}}], "notes_on_the_results": {"notes": ["the search could add or remove atoms at the chemical potentials given, as if from a reservoir, and the interface energy includes what that gained; had the two crystals been their only source, with pure elements left over, the same cells would give 1.63 J/m², or less if those elements reacted in turn"]}, "run_times": ["structure search with the learned potential PET-MAD, 4 runs (148 to 222 atoms): 1,048 to 1,892 s each on 16 vCPUs (AMD EPYC, Intel Xeon).", "r²SCAN relaxation in our DFT code (148 atoms): 303 s on 16 vCPUs (Intel Xeon).", "r²SCAN single point in our DFT code (148 atoms): 249 s on 16 vCPUs (Intel Xeon)."]}